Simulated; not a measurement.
{"formula": "K2SrPbCl6", "space_group": "P2_1/c", "property": "orbital make-up of the electronic states", "method": {"name": "r²SCAN+rVV10, with Löwdin's projections of the states", "program": "our DFT code", "known_error": "In our tests on 61 crystals, our DFT code and VASP agreed within 0.05 eV on a centre and 1 point on a share nine times in ten, but another choice of orbitals often changes a share by 10 to 60% of itself, and typically moves a centre by 0.1 eV, or by 0.3 for an early metal's d and 0.7 for a metal's p."}, "notes": ["Our DFT code projects the states on free atoms' orbitals, made orthogonal by Löwdin's method, and our own script averages over energy, so counts and shares are approximate.", "A shell's centre is the mean energy of the middle 80% of its filled states, over all its element's atoms, and its marks are the means around their 10% and 90% points. Its count includes its share of the bonds, so a formally empty shell has one too.", "Energies are from the valence-band top, and states are counted down to −17 eV. A shell may have gaps between its marks, so its centre is a mean and needn't be a level. Weight in a distant band can pull a mark far out, and the centre too.", "The shares of the highest filled and the lowest empty state are means over any states that are degenerate with them. Those within 0.3 eV can differ, since a flatter band nearby can outweigh that state.", "The rest of the states lies in shells that aren't named, such as most elements' outer s, or in no orbital, as between the atoms. Most metals' empty p shells aren't projected on, so their neighbours' counts and shares take in part of that weight.", "The empty d shell of Sr is projected on for the shares, and not for the counts.", "The d shell of Sr is wide enough to take in part of the neighbours' states, so its weight in the filled states can be too high.", "These states are calculated without spin–orbit coupling, which would split Pb 6p.", "The remaining notes are on the crystal's structure and ground state.", "Without spin–orbit coupling, the gap in r²SCAN+rVV10 of a halide of Tl or Pb is typically about 10% too narrow.", "With spin–orbit coupling a gap in r²SCAN+rVV10 is usually too narrow, so it needn't be nearer the real one than the gap without."], "values": {"filled_shells": {"K 3p": {"electrons_per_atom": 6.0, "centre_eV": -11.69, "lower_mark_eV": -11.8, "upper_mark_eV": -11.6}, "Pb 6s": {"electrons_per_atom": 2.0, "centre_eV": -5.57, "lower_mark_eV": -7.3, "upper_mark_eV": -0.1}, "Pb 6p": {"electrons_per_atom": 1.2, "centre_eV": null, "lower_mark_eV": null, "upper_mark_eV": -2.2}, "Cl 3p": {"electrons_per_atom": 5.7, "centre_eV": -1.51, "lower_mark_eV": -2.5, "upper_mark_eV": -0.9}}, "shares_within_0.3_eV_of_the_valence_band_top_percent": {"Cl 3p": 76, "Pb 6s": 20, "Sr 4d": 2, "the rest": 2}, "shares_within_0.3_eV_of_the_conduction_band_bottom_percent": {"Pb 6p": 62, "Cl 3p": 10, "Sr 4d": 7, "the rest": 20}, "shares_of_the_highest_filled_state_percent": {"Cl 3p": 77, "Pb 6s": 21, "the rest": 2}, "shares_of_the_lowest_empty_state_percent": {"Pb 6p": 59, "Sr 4d": 10, "Cl 3p": 8, "the rest": 23}}, "structure": {"cell": {"a": 7.3, "b": 7.916, "c": 12.841, "beta": 124.05}, "sites": [["K", "4e", 0.2841, 0.0861, 0.7513], ["Sr", "2a", 0, 0, 0], ["Pb", "2d", 0.5, 0, 0.5], ["Cl", "4e", 0.1133, 0.0534, 0.2504], ["Cl", "4e", 0.2506, 0.6927, 0.0694], ["Cl", "4e", 0.3852, 0.1904, 0.0676]], "relaxed_in": "r²SCAN+rVV10", "starting_structure": "a calculated one from the Alexandria database"}, "ground_state": {"method": "r²SCAN+rVV10", "program": "our DFT code", "energy_above_hull_meV_per_atom": 40, "magnetic_order": "none"}, "notes_on_the_results": {"notes": ["Part of Pb 6p lies far down, among the s bands, which pull its lower mark down to −13.7 eV, and can pull its centre too, which comes out at −4.25 eV, so neither is given as a value.", "The highest energy at which K 3p holds most of the states is −11.57 eV, and the next band begins 5.00 eV above that."]}, "run_times": {"this_property": ["Our DFT code, r²SCAN+rVV10 single point with density of states, 2 runs (20 atoms, 48 k-points, 336-point k-mesh for the density of states): 40 to 94 s each on 16 vCPUs.", "Of these, the runs added for the analysis of the shells (methods run: r²SCAN+rVV10) used 11 vCPU-minutes.", "Of these, the runs added for the analysis of the band edges (methods run: r²SCAN+rVV10) used 25 vCPU-minutes.", "A calculation may also rest on runs that weren't added for it."]}}